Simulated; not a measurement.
{"material": "amorphous SiO₂/largely crystalline HfO₂ with an oxide layer of 75% Ca and 25% Li", "family": "dipole layers between amorphous silica and largely crystalline hafnia", "design": {"dopant": "Ca", "codopant": "Li", "share": 25}, "added_cations_1e14_per_cm2": {"Ca": 5.44, "Li": 1.81}, "method": "Learned potentials made this structure. NEP89 quenched the two films, and PET-MAD relaxed them, and then, with every mass set to 25 u, melted the middle of the stack at 5000 K, held it at 3200 K for 4.5 ps, cooled it to 1400 K in 9 ps and then to 100 K, and relaxed it. r²SCAN at 500 eV (PAW, Γ point, dipole correction) then relaxed it for up to 12 steps, towards 0.12 eV/Å. Atoms tagged 0 stayed where the potentials put them, and those tagged 2 moved as one body. The undoped stacks' and crystalline oxides' values were calculated beforehand in the DFT code, with the same PAW files. A threshold shift is the vacuum step of a blank, which is the same stack with a layer of HfO₂, less this stack's.", "check_against_measurements": "This method missed its check: for six elements, differences between mean shifts were 0.32 V off, where 0.25 was allowed and predicting no change gives 0.44. That supports a large change's direction, and not its size. The other quantities are unchecked. No measured shift was compared for Ca. No measured shift was compared for Li.", "limits": "There is no silicon channel, gate metal or fixed charge, and the layer was put at the interface by hand. The potentials have no explicit long-range electrostatics. PET-MAD's energies favour large dipoles more than r²SCAN's do, so it probably exaggerates differences between layers. The slab's free faces can set its gap. The melt's height is fixed by an assumed volume for each oxide, which the added thickness mostly repeats.", "note": "This is one small glass. Its step scatters from glass to glass by 0.6 to 1.2 V, depending on the layer, so only the mean of many is a prediction. A state's shares are as the DFT code divides it among the atoms, and another division would give other shares.", "zero_of_the_shifts": "The blank only adds HfO₂ to HfO₂, which should shift nothing, yet its vacuum step lies 0.26 ± 0.05 V from that of the stack with no layer, for an unknown cause. So the zero of these shifts is unsure by about that much, and those from the blank were mostly more negative than the measured ones.", "threshold_shift_of_all_cells_V": {"mean": -0.834, "standard_error": 0.082, "cells": 124, "mean_from_the_stack_with_no_layer": -0.563}, "r2SCAN": {"vacuum_step_hafnia_less_silica_eV": -0.952, "slab_gap_eV": 4.518, "highest_filled_state_shares": {"O": 0.95, "Si": 0.02, "Hf": 0.0, "Ca": 0.02, "Li": 0.01}, "lowest_empty_state_shares": {"O": 0.4, "Si": 0.0, "Hf": 0.6, "Ca": 0.0, "Li": 0.0}, "threshold_shift_V": -0.343, "largest_force_left_eV_per_angstrom": 1.039, "dopants": {"Ca": {"effective_coordination_number": 4.79, "oxygen_bond_angstrom": 2.328, "share_of_its_oxygens_on_Si": 0.74, "share_of_its_oxygens_on_Hf": 0.57}, "Li": {"effective_coordination_number": 1.98, "oxygen_bond_angstrom": 1.855, "share_of_its_oxygens_on_Si": 1.0, "share_of_its_oxygens_on_Hf": 0.25}}, "Si_O_Si_bridges": 38, "oxygens_on_one_Si": 20, "O_O_bonds": 0}, "structure_from_the_learned_potentials": {"cell_angstrom": [10.5, 10.5, 28.0], "elements": "O O Si O O O O Si O O O Si O O O Si O Si Si O O O O O O O Si O Si Si O O O Si O O Si O Si O Si O O O O Si O O Si O Si O O O O Si O O Si O O Si Si O O Si Si O Si Si O O O O Hf O O O O O O O O O Hf Hf O Hf Hf O O Hf O Hf O O O Hf O Hf Hf O O O O O O Hf Hf O O O Hf Hf O O Hf O Hf O O Hf O O O Hf O O O O Hf Hf O Hf O O O Hf O O O O Hf Hf Ca O O Li O Ca Ca O O Ca O O Li Ca Ca", "tags": "100010011000011001001011001001101010111110011001111100111000010011110011221211122212221211122112112121212221221112121211222212211112221121112121111111111111111", "positions_angstrom": [[6.389, 9.029, 9.897], [10.329, 9.98, 5.423], [3.38, 1.358, 6.126], [6.757, 5.049, 8.32], [0.359, 9.11, 10.06], [6.169, 8.656, 5.623], [4.841, 9.188, 7.806], [3.337, 1.823, 12.115], [8.684, 5.823, 12.89], [3.032, 5.545, 5.198], [8.821, 7.913, 5.499], [7.364, 7.682, 6.167], [7.902, 3.769, 6.351], [8.523, 7.692, 10.256], [3.202, 2.016, 10.474], [0.332, 0.782, 6.242], [10.494, 8.426, 7.532], [4.173, 2.067, 9.162], [10.331, 9.633, 8.621], [9.469, 2.91, 8.348], [6.44, 4.421, 10.948], [4.723, 3.605, 8.948], [4.943, 6.185, 9.895], [5.217, 0.817, 9.474], [10.488, 4.592, 6.643], [1.016, 7.548, 5.233], [10.147, 3.686, 9.612], [3.54, 8.05, 5.861], [9.413, 3.357, 6.787], [9.882, 5.518, 11.855], [1.755, 8.8, 14.552], [0.295, 0.471, 7.845], [0.267, 2.557, 10.583], [10.304, 8.426, 5.901], [4.353, 2.933, 12.694], [1.853, 0.997, 5.806], [9.843, 8.299, 11.118], [4.878, 7.38, 16.292], [8.766, 2.255, 14.27], [0.154, 6.91, 11.484], [1.402, 4.802, 15.496], [9.912, 2.078, 5.919], [6.963, 6.157, 5.863], [7.612, 1.21, 13.91], [0.877, 4.64, 9.11], [3.625, 4.202, 5.964], [1.872, 6.428, 7.364], [9.802, 7.472, 14.828], [7.747, 8.611, 9.14], [4.697, 2.165, 17.083], [5.688, 4.797, 9.563], [9.357, 9.166, 12.322], [3.558, 1.579, 7.733], [3.666, 2.724, 5.275], [0.53, 4.485, 12.431], [4.964, 9.689, 9.383], [3.808, 9.007, 10.237], [4.324, 0.111, 5.659], [2.386, 6.914, 5.88], [5.187, 4.408, 6.332], [7.48, 7.823, 7.766], [5.64, 7.384, 14.82], [4.714, 9.126, 6.204], [2.556, 3.998, 7.188], [9.282, 4.71, 10.542], [0.909, 7.543, 15.072], [0.459, 2.87, 12.158], [2.419, 3.583, 15.188], [6.7, 4.818, 6.709], [1.29, 4.928, 7.6], [4.894, 7.519, 13.393], [8.716, 9.87, 8.838], [6.453, 5.714, 22.737], [1.203, 8.468, 20.977], [3.058, 3.36, 17.503], [1.195, 5.74, 20.786], [1.236, 2.356, 17.182], [2.97, 1.914, 18.922], [6.366, 7.139, 18.625], [4.707, 8.47, 20.965], [4.706, 0.495, 20.78], [6.453, 0.464, 22.733], [4.88, 9.923, 17.13], [2.951, 5.715, 22.731], [9.956, 9.588, 21.274], [8.201, 1.751, 22.37], [6.367, 1.887, 19.024], [8.202, 7.0, 22.367], [1.213, 0.789, 18.676], [2.898, 9.935, 19.087], [1.78, 5.036, 17.066], [4.703, 1.753, 22.364], [4.702, 3.218, 20.975], [4.649, 0.681, 18.665], [6.52, 4.621, 19.142], [9.953, 8.153, 22.802], [9.873, 1.837, 18.805], [8.112, 0.73, 18.685], [6.451, 8.155, 22.789], [4.674, 6.034, 18.675], [4.703, 7.005, 22.359], [10.297, 4.566, 15.595], [6.451, 2.905, 22.798], [3.004, 7.137, 18.645], [1.199, 3.216, 20.974], [9.95, 5.711, 22.737], [8.209, 8.465, 20.977], [9.899, 8.67, 17.522], [9.948, 4.335, 21.267], [9.95, 2.903, 22.795], [6.525, 9.827, 19.097], [9.974, 4.612, 18.842], [8.232, 5.98, 18.592], [2.949, 4.336, 21.267], [9.916, 9.842, 19.159], [2.956, 8.154, 22.788], [8.5, 5.674, 14.991], [9.956, 0.462, 22.746], [9.741, 3.144, 17.227], [6.67, 8.632, 15.12], [2.95, 2.904, 22.794], [2.956, 9.587, 21.263], [8.208, 0.489, 20.789], [4.704, 5.74, 20.782], [10.016, 7.175, 18.924], [1.201, 1.751, 22.366], [2.957, 0.463, 22.731], [7.97, 2.154, 17.157], [0.927, 10.132, 17.025], [8.251, 9.876, 17.081], [6.35, 3.316, 17.583], [6.453, 4.336, 21.269], [8.199, 3.212, 20.974], [1.2, 7.002, 22.366], [9.845, 1.855, 15.419], [8.033, 4.676, 16.983], [8.2, 5.739, 20.785], [1.271, 6.111, 18.698], [8.334, 7.279, 17.004], [2.942, 4.603, 19.177], [1.198, 0.493, 20.785], [0.973, 7.48, 16.768], [6.459, 9.588, 21.264], [6.474, 8.684, 17.231], [6.406, 6.654, 11.666], [3.577, 0.381, 12.723], [6.59, 6.052, 14.684], [3.651, 7.32, 9.353], [1.675, 6.14, 14.614], [3.202, 8.807, 12.507], [6.543, 2.912, 12.578], [4.733, 4.668, 17.222], [8.031, 3.703, 14.42], [8.43, 9.636, 14.223], [1.794, 2.182, 12.734], [9.675, 2.279, 12.895], [3.514, 4.081, 13.784], [1.455, 1.145, 15.106], [2.974, 8.729, 16.998]]}, "structure_after_r2SCAN": {"cell_angstrom": [10.5, 10.5, 28.0], "elements": "O O Si O O O O Si O O O Si O O O Si O Si Si O O O O O O O Si O Si Si O O O Si O O Si O Si O Si O O O O Si O O Si O Si O O O O Si O O Si O O Si Si O O Si Si O Si Si O O O O Hf O O O O O O O O O Hf Hf O Hf Hf O O Hf O Hf O O O Hf O Hf Hf O O O O O O Hf Hf O O O Hf Hf O O Hf O Hf O O Hf O O O Hf O O O O Hf Hf O Hf O O O Hf O O O O Hf Hf Ca O O Li O Ca Ca O O Ca O O Li Ca Ca", "tags": "100010011000011001001011001001101010111110011001111100111000010011110011221211122212221211122112112121212221221112121211222212211112221121112121111111111111111", "positions_angstrom": [[6.428, 9.117, 9.868], [10.329, 9.98, 5.423], [3.38, 1.358, 6.126], [6.757, 5.049, 8.32], [0.414, 9.099, 10.024], [6.169, 8.656, 5.623], [4.841, 9.188, 7.806], [3.16, 1.65, 12.077], [8.752, 5.808, 12.907], [3.032, 5.545, 5.198], [8.821, 7.913, 5.499], [7.364, 7.682, 6.167], [7.902, 3.769, 6.351], [8.565, 7.748, 10.295], [3.113, 1.92, 10.428], [0.332, 0.782, 6.242], [10.494, 8.426, 7.532], [4.13, 2.079, 9.168], [10.331, 9.633, 8.621], [9.469, 2.91, 8.348], [6.506, 4.148, 10.878], [4.723, 3.605, 8.948], [5.052, 6.108, 10.021], [5.236, 0.869, 9.512], [10.488, 4.592, 6.643], [1.016, 7.548, 5.233], [10.15, 3.719, 9.576], [3.54, 8.05, 5.861], [9.413, 3.357, 6.787], [9.919, 5.488, 11.826], [2.145, 8.559, 14.429], [0.295, 0.471, 7.845], [0.311, 2.548, 10.44], [10.304, 8.426, 5.901], [4.355, 2.569, 12.606], [1.853, 0.997, 5.806], [9.934, 8.302, 11.11], [4.837, 6.934, 16.073], [8.603, 1.932, 13.9], [0.192, 6.877, 11.462], [1.322, 4.566, 15.062], [9.912, 2.078, 5.919], [6.963, 6.157, 5.863], [7.499, 0.854, 13.483], [0.876, 4.684, 9.106], [3.625, 4.202, 5.964], [1.872, 6.428, 7.364], [10.023, 8.011, 14.877], [7.768, 8.612, 9.15], [4.665, 1.771, 16.632], [5.741, 4.727, 9.574], [9.626, 9.205, 12.341], [3.558, 1.579, 7.733], [3.666, 2.724, 5.275], [0.494, 4.382, 12.366], [4.996, 9.724, 9.364], [3.843, 9.019, 10.186], [4.324, 0.111, 5.659], [2.386, 6.914, 5.88], [5.187, 4.408, 6.332], [7.48, 7.823, 7.766], [5.498, 6.963, 14.562], [4.714, 9.126, 6.204], [2.556, 3.998, 7.188], [9.272, 4.733, 10.503], [1.063, 7.463, 14.889], [0.348, 2.785, 12.029], [2.513, 3.498, 14.817], [6.7, 4.818, 6.709], [1.29, 4.928, 7.6], [4.702, 7.166, 13.19], [8.727, 9.878, 8.834], [6.44, 5.316, 22.291], [1.19, 8.07, 20.53], [3.0, 3.005, 17.004], [1.181, 5.342, 20.339], [1.208, 1.956, 16.686], [2.934, 1.543, 18.438], [6.426, 6.718, 18.249], [4.693, 8.072, 20.519], [4.692, 0.096, 20.334], [6.44, 0.066, 22.286], [4.933, 9.55, 16.726], [2.937, 5.317, 22.285], [9.942, 9.19, 20.828], [8.188, 1.352, 21.923], [6.352, 1.46, 18.603], [8.188, 6.601, 21.921], [1.19, 0.404, 18.217], [2.897, 9.566, 18.654], [1.611, 4.66, 16.684], [4.69, 1.354, 21.917], [4.688, 2.82, 20.528], [4.614, 0.332, 18.235], [6.47, 4.194, 18.707], [9.939, 7.754, 22.355], [9.875, 1.44, 18.38], [8.135, 0.286, 18.256], [6.437, 7.757, 22.342], [4.706, 5.609, 18.209], [4.689, 6.606, 21.912], [10.213, 4.235, 15.142], [6.437, 2.507, 22.352], [3.072, 6.754, 18.324], [1.185, 2.817, 20.528], [9.936, 5.312, 22.291], [8.195, 8.066, 20.53], [9.888, 8.232, 17.007], [9.935, 3.936, 20.821], [9.936, 2.505, 22.348], [6.536, 9.406, 18.688], [9.918, 4.172, 18.452], [8.248, 5.523, 18.2], [2.936, 3.938, 20.821], [9.878, 9.445, 18.7], [2.943, 7.756, 22.342], [8.24, 5.17, 14.832], [9.943, 0.064, 22.3], [9.761, 2.71, 16.81], [6.614, 8.139, 14.76], [2.937, 2.506, 22.348], [2.942, 9.189, 20.817], [8.195, 0.091, 20.343], [4.69, 5.341, 20.335], [9.956, 6.756, 18.446], [1.188, 1.353, 21.92], [2.944, 0.065, 22.284], [7.971, 1.687, 16.736], [0.884, 9.754, 16.603], [8.193, 9.403, 16.656], [6.337, 2.846, 17.169], [6.439, 3.938, 20.822], [8.186, 2.813, 20.528], [1.186, 6.603, 21.919], [9.768, 1.464, 14.932], [7.991, 4.165, 16.65], [8.187, 5.341, 20.339], [1.313, 5.796, 18.29], [8.321, 6.667, 16.433], [2.953, 4.219, 18.703], [1.185, 0.094, 20.339], [1.149, 7.139, 16.551], [6.446, 9.189, 20.817], [6.457, 8.271, 16.9], [6.446, 6.195, 11.888], [3.19, 0.191, 12.722], [6.338, 5.559, 14.287], [3.883, 7.313, 9.346], [1.452, 5.99, 14.271], [3.184, 8.565, 12.32], [6.451, 2.182, 11.941], [4.741, 4.255, 16.723], [7.766, 3.315, 14.189], [8.35, 9.396, 14.124], [1.617, 2.031, 12.639], [9.407, 2.256, 12.493], [4.217, 3.7, 14.057], [1.365, 0.379, 14.513], [3.052, 8.391, 16.711]]}, "run_times": ["melt and quench of 2 cells with the learned potential PET-MAD, 64 runs (159 atoms): 1,928 to 5,851 s each on 4 vCPUs (AMD EPYC, Intel Xeon).", "r²SCAN relaxation, 124 runs (159 atoms): 124 to 1,254 s each on 16 vCPUs (AMD EPYC, Intel Xeon).", "HSE06 single point, 4 runs (159 atoms): 362 to 1,818 s each on 16 vCPUs (AMD EPYC, Intel Xeon)."]}